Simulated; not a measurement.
{"formula": "Rb3KAg2P2", "space_group": "Pm", "property": "band gap", "method": {"name": "HSE06, without phonons or spin–orbit coupling, but for the values that name the coupling", "program": "dft", "known_error": "In our tests on 80 compounds of Cu or Ag, HSE06 missed the measured gap by 0.35 eV on average, and was usually too narrow."}, "values": {"band_gap_eV": 1.82, "gap_type": "direct", "valence_top_at": "Γ", "conduction_bottom_at": "Γ", "least_direct_gap_eV": 1.82, "band_gap_with_spin_orbit_eV": 1.81}, "structure": {"cell": {"a": 6.329, "b": 5.991, "c": 6.472, "beta": 104.67}, "sites": [["Rb", "1a", 0, 0, 0], ["Rb", "1a", 0.3449, 0, 0.6625], ["Rb", "1b", 0.0735, 0.5, 0.3765], ["K", "1b", 0.7289, 0.5, 0.7102], ["Ag", "2c", 0.5381, 0.25, 0.1908], ["P", "1a", 0.7809, 0, 0.4412], ["P", "1b", 0.3002, 0.5, 0.9363]], "relaxed_in": "r²SCAN+rVV10", "starting_structure": "a calculated one from the Open Quantum Materials Database"}, "ground_state": {"method": "r²SCAN+rVV10", "program": "dft", "energy_above_hull_meV_per_atom": 4, "band_gap_eV": 1.4, "magnetic_order": "none"}, "notes_on_the_results": {"notes": ["The gap with spin–orbit coupling is HSE06's, less the 0.01 eV that the coupling takes from the gap in r²SCAN on this structure."]}, "run_times": {"this_property": ["HSE06 single point with band energies (8 atoms, 72 k-points, bands at 4 k-points): 16 s on 16 vCPUs (AMD EPYC).", "r²SCAN single point, 2 runs (8 atoms): 10 s (36 k-points) and 19 s (160 k-points) on 4 vCPUs (Intel Xeon).", "r²SCAN single point with band energies, 2 runs (8 atoms, 36 k-points): 10 s (bands at 5 k-points) and 25 s (bands at 111 k-points) on 4 vCPUs (Intel Xeon).", "r²SCAN+SOC single point with band energies (8 atoms, 36 k-points, with a search for the band edges over many further k-points): 38 s on 16 vCPUs (Intel Xeon).", "Together these used 19 vCPU-minutes.", "Of these, the runs added for a study of the band edges with spin–orbit coupling (methods run: r²SCAN, r²SCAN+SOC) used 14 vCPU-minutes.", "A calculation may also rest on runs that weren't added for it."]}}